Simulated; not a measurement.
{"material": "amorphous Al₅₅B₂₆Si₁₉ oxynitride with 5% N", "nominal_atomic_percent": {"Al": 21.52, "B": 10.17, "N": 3.04, "O": 57.83, "Si": 7.43}, "how_its_cells_were_made": "The learned potential PET-MAD-S 1.6 cooled 6 melts of about 98 atoms (starting temperature 3200 to 4200 K) at 87 to 110 K/ps, with its pressure corrected to DFT's, to 45% of their starting temperature, and then to 300 K in a few ps. VASP, in r²SCAN+rVV10 without spin, then relaxed each glass's atoms and volume at 0 K. Springs kept the hot anions from pairing. So fast a quench leaves more disorder than a real glass has, and the composition may really crystallise or unmix.", "cell": "Number 5 of 6. One cell's values scatter about the glass's.", "atoms_in_the_cell": {"Al": 21, "B": 10, "N": 3, "O": 56, "Si": 7}, "structure": {"method": "A learned potential's quench, last relaxed in r²SCAN+rVV10 by our DFT code.", "cubic_cell_side_angstrom": 10.256, "positions_angstrom": {"Al": [[0.94, 4.28, 0.18], [6.44, 2.87, 2.33], [5.09, 0.64, 0.22], [5.95, 8.72, 2.81], [0.17, 1.86, 9.59], [1.47, 5.1, 5.8], [8.85, 7.87, 3.64], [5.26, 0.43, 5.48], [9.78, 6.79, 9.72], [1.23, 8.93, 8.51], [6.38, 7.83, 5.44], [1.35, 2.67, 7.04], [7.77, 5.06, 4.12], [4.88, 2.24, 7.72], [3.06, 8.07, 5.86], [4.3, 5.7, 5.95], [7.54, 9.08, 0.68], [1.02, 2.91, 2.59], [3.7, 3.13, 4.71], [9.17, 8.33, 6.72], [7.34, 2.69, 9.89]], "B": [[2.42, 9.25, 3.38], [10.09, 9.63, 0.24], [2.7, 0.05, 6.72], [9.23, 0.93, 6.55], [1.11, 8.09, 1.8], [3.78, 4.91, 0.55], [9.07, 4.4, 6.53], [6.98, 6.47, 10.21], [2.73, 3.42, 9.08], [8.61, 4.71, 1.32]], "N": [[8.9, 5.15, 2.65], [8.41, 3.89, 5.36], [1.36, 3.11, 8.85]], "O": [[4.73, 2.12, 5.85], [2.62, 2.46, 3.23], [2.23, 7.3, 1.45], [8.78, 2.1, 9.28], [0.04, 2.5, 3.91], [2.25, 3.51, 5.75], [9.46, 5.11, 0.25], [6.39, 6.4, 1.16], [9.0, 10.09, 0.77], [0.52, 2.59, 0.95], [7.56, 6.79, 4.56], [1.81, 9.21, 6.87], [7.73, 2.3, 3.28], [2.5, 1.27, 7.11], [3.82, 9.8, 6.09], [1.24, 6.01, 9.69], [1.22, 4.69, 2.06], [3.85, 6.06, 10.09], [7.33, 8.22, 6.94], [5.01, 2.08, 3.22], [2.62, 6.32, 6.38], [5.73, 5.11, 6.72], [7.01, 9.63, 9.29], [2.64, 8.23, 9.19], [6.22, 1.93, 0.77], [3.75, 3.51, 8.22], [4.09, 4.79, 4.51], [7.57, 3.89, 0.99], [3.44, 10.22, 3.44], [6.33, 4.63, 3.17], [5.13, 7.18, 3.11], [8.06, 7.36, 10.12], [0.61, 0.06, 9.54], [8.31, 5.04, 7.52], [6.03, 9.36, 4.49], [4.43, 4.74, 1.7], [3.61, 1.08, 1.06], [4.77, 7.4, 5.89], [8.58, 1.13, 5.4], [7.71, 8.51, 2.47], [4.76, 0.97, 8.85], [0.17, 4.41, 6.78], [0.09, 7.31, 2.59], [6.52, 5.75, 9.16], [8.84, 10.05, 7.34], [1.46, 9.34, 2.37], [2.89, 3.92, 0.17], [10.22, 1.64, 7.03], [9.55, 8.44, 5.09], [2.41, 8.26, 4.27], [6.34, 0.45, 6.86], [10.08, 7.79, 8.16], [0.28, 8.29, 0.43], [6.43, 3.24, 8.39], [5.8, 9.51, 1.24], [0.61, 5.67, 4.45]], "Si": [[6.73, 4.79, 7.88], [3.67, 1.36, 2.6], [8.79, 2.47, 4.46], [2.52, 6.97, 10.14], [0.24, 5.67, 2.93], [7.21, 9.73, 7.74], [5.48, 5.8, 2.38]]}}, "density": {"method": "The volume that VASP's r²SCAN+rVV10 gave after the learned potential's quench.", "known_error": "It was 4% from the measured density (root mean square) in 45 oxide glasses and dense films.", "g_per_cm3": 2.78}, "thermal_conductivity": {"method": "Calculated by the harmonic theory of Allen and Feldman, in r²SCAN+rVV10 without spin, by our plane-wave PAW DFT code. That relaxed the cell's atoms again at its volume, to 0.003 eV/Å, and found its force constants by perturbation theory, at 500 eV and Γ. They were interpolated to 4×4×4 wavevectors, with the long-ranged forces of the Born charges. A mode's diffusivity sums its couplings to the others by the heat flux, and we gave that sum's delta function a Gaussian's standard deviation of 1.7 meV, which is four spacings of the lower half of the modes. The modes have Bose–Einstein statistics, and the structure is frozen at every temperature. Anharmonicity, the long free paths of sound waves, any electrons' heat and a film's interfaces are left out.", "known_error": "It usually reads low, and it failed its check on films. For about 55 bulk oxide glasses at room temperature, it gave a median 0.8 of the measured value, and 0.65 to 1.1 for eight in ten. About a quarter of those were measured as diffusivities, which we multiplied by our own heat capacities. For 19 oxide and nitride films the median was 0.8 too, but that range was 0.5 to 1.6, and it predicted the changes between one laboratory's films no better than assuming none. In–Zn and In–Ga–Zn oxides read 0.45 to 0.75, and no oxide of Hf or Zr could be checked. Other temperatures are nearly unchecked, and the cold values can be much lower still, as Si₃N₄'s was at 100 K.", "at_300_k_w_per_m_k": 1.09, "along_x_y_and_z_at_300_k_w_per_m_k": [1.06, 1.07, 1.14], "by_temperature_w_per_m_k": {"100 K": 0.47, "150 K": 0.701, "200 K": 0.873, "250 K": 0.999, "300 K": 1.09, "400 K": 1.21, "500 K": 1.29, "600 K": 1.33}}, "dielectric_response": {"method": "Perturbation theory in r²SCAN+rVV10 by our DFT code, on a shifted 2×2×2 mesh, with the ions' part from the harmonic modes at Γ. One soft mode can dominate that part in a cell.", "known_error": "These weren't themselves checked against measurements. In 356 oxide cells both constants were a median 2% above those of a method in VASP, whose static constant erred by about 25% against measured oxides. That one was 1.6 to 1.8 times too high for five of nine films with much La or Zr, and only 0.4 to 0.6 of the four highest measured constants, those of Nb₂O₅, SrTa₂O₆, LaLuO₃ and a bismuth borate.", "electronic_dielectric_constant": 2.67, "static_dielectric_constant": 7.06, "mean_born_charges_e": {"Al": 2.8, "B": 2.19, "N": -2.02, "O": -1.73, "Si": 3.16}}, "run_times": ["r²SCAN+rVV10 relaxation, perturbation theory with a field and Allen–Feldman sums in our DFT code (97 atoms): 335 s on 16 vCPUs (AMD EPYC)."]}